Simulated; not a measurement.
{"formula": "BaSn(SO4)2", "space_group": "P-3", "property": "refractive index and optical absorption", "method": {"name": "r²SCAN by independent particles, moved to HSE06's gap, without excitons, local fields, phonons or spin–orbit coupling", "program": "dft", "known_error": "In our tests on 54 crystals with direct gaps over 1.2 eV, it missed the refractive index measured below the gap by 3% on average, while Abbe numbers were about a quarter too high, and absorption near the edge was often only half the measured."}, "notes": ["Coordinates of k are in the reciprocal axes of the conventional cell.", "The remaining notes are on the crystal's structure and ground state.", "The gap in r²SCAN is typically 20 to 30% too narrow, by our tests."], "caution": "Some of these results are doubtful; see the notes after them.", "structure": {"cell": {"a": 5.154, "c": 8.264}, "sites": [["Ba", "1a", 0, 0, 0], ["Sn", "1b", 0, 0, 0.5], ["S", "2d", "1/3", "2/3", 0.2274], ["O", "2d", "1/3", "2/3", 0.0482], ["O", "6g", 0.0926, 0.3704, 0.2849]], "relaxed_in": "r²SCAN", "starting_structure": "a calculated one from the Alexandria database"}, "values": {"refractive_index_at_long_wavelengths": 1.74, "electronic_permittivity": 3.01, "refractive_index_at_589_nm": 1.76, "refractive_index_at_589_nm_by_polarisation": {"across c": 1.75, "along c": 1.79}, "birefringence_at_long_wavelengths": 0.034, "birefringence_at_589_nm": 0.032, "abbe_number": 35, "onset_of_direct_absorption_at_1_per_μm_eV": 5.16, "onset_above_band_gap_eV": 0.06, "onset_of_direct_absorption_at_10_per_μm_eV": 5.16, "direct_absorption_at_589_nm_per_μm": 0, "efficiency_of_an_ideal_solar_cell_0.5_μm_thick_by_direct_absorption_percent": 0.0}, "ground_state": {"method": "r²SCAN", "program": "dft", "energy_above_hull_meV_per_atom": 91, "magnetic_order": "none"}, "notes_on_the_results": {"notes": ["Every transition is moved up by 0.88 eV, which makes the least direct gap 5.16 eV, as in HSE06. The band gap in HSE06 is 5.10 eV, and without phonons nothing is absorbed between the two.", "The transition across r²SCAN's least direct gap, at a point near k = (0.49, −0.45, 0.34), is allowed: its Kane energy 2|p|²/m is 1.13 eV, as a mean over polarisations (1.7 across c and 0.02 along c).", "The polarisations' onsets lie close together: their spread, from where one reaches 1 per μm to where all do, is 0.02 eV.", "Up to 12 eV, the mean ε₂, smoothed, has 5 peaks, of which the lowest in energy and the most prominent are 2.5 at 5.3 eV, 2.1 at 6.1 eV, 4.5 at 7.3 eV and 2.7 at 9.1 eV.", "Spin–orbit coupling, which is left out, narrows the least direct gap by 0.06 eV, and may move the onsets by as much.", "The onsets share the error of HSE06's gap. In our tests on crystals other than halides to which it gave 4 to 6 eV, HSE06 missed 14 measured band gaps by 0.4 eV on average, nearly always too narrow, and 28 edges of absorption by as much, either way."]}, "run_times": {"this_property": ["HSE06 single point with band energies (12 atoms, 36 k-points, bands at 4 k-points): 17 s on 16 vCPUs (AMD EPYC).", "r²SCAN single point with independent-particle optics, 2 runs (12 atoms, 150 k-points): 13 s (1 k-point for the optics, 28 empty bands) and 31 min (45 empty bands) on 4 vCPUs (AMD EPYC).", "Together these used 2.2 vCPU-hours."]}}